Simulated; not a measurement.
{"formula": "C12H17NO7", "space_group": "C2", "property": "spin–orbit splittings at the band edges", "method": {"name": "r²SCAN with spin–orbit coupling", "program": "dft", "known_error": "In our tests on 11 semiconductors with no atom heavier than tellurium, r²SCAN's split-off energies were typically 5% under the measured ones (in Carrier and Wei, arXiv:cond-mat/0403409), while its gaps are usually too narrow, and its spin splittings have had only one test against measurement (Sakano et al., arXiv:1205.3005)."}, "notes": ["The bands, and so the gap, were made self-consistent with spin–orbit coupling, with no atom moved.", "Coordinates of k are in the reciprocal axes of the conventional cell.", "The remaining notes are on the crystal's structure and ground state.", "In a crystal of molecules, the gap in r²SCAN+rVV10 was typically 35 to 45% narrower than by G₀W₀ in our tests."], "structure": {"cell": {"a": 17.56, "b": 7.64, "c": 11.401, "beta": 120.61}, "sites": [["C", "4c", 0.0193, -0.0011, 0.3418], ["C", "4c", 0.0341, 0.1936, 0.3689], ["C", "4c", 0.0393, 0.4838, 0.7092], ["C", "4c", 0.0494, 0.5495, 0.3112], ["C", "4c", 0.0493, 0.2886, 0.7344], ["C", "4c", 0.0649, 0.6114, 0.9056], ["C", "4c", 0.1274, 0.4231, 0.3844], ["C", "4c", 0.1369, 0.0424, 0.751], ["C", "4c", 0.169, 0, 0.8994], ["C", "4c", 0.2051, 0.9945, 0.7132], ["C", "4c", 0.2215, 0.9814, 0.246], ["C", "4c", 0.2458, 0.4102, 0.6145], ["H", "4c", 0.0159, 0.9678, 0.2451], ["H", "4c", 0.0495, 0.2212, 0.473], ["H", "4c", 0.0516, 0.5215, 0.6281], ["H", "4c", 0.0631, 0.6245, 0.1357], ["H", "4c", 0.0589, 0.2642, 0.8362], ["H", "4c", 0.0697, 0.6713, 0.3691], ["H", "4c", 0.0733, 0.9249, 0.423], ["H", "4c", 0.1183, 0.0169, 0.9266], ["H", "4c", 0.1835, 0.8816, 0.1703], ["H", "4c", 0.179, 0.4524, 0.3612], ["H", "4c", 0.1848, 0.0436, 0.6116], ["H", "4c", 0.1906, 0.8641, 0.9198], ["H", "4c", 0.2112, 0.8525, 0.7133], ["H", "4c", 0.2252, 0.0838, 0.9645], ["H", "4c", 0.1771, 0.09, 0.2326], ["H", "4c", 0.225, 0.5279, 0.7674], ["H", "4c", 0.2314, 0.5513, 0.2129], ["O", "4c", 0.0588, 0.9483, 0.6588], ["O", "4c", 0.1062, 0.2471, 0.353], ["O", "4c", 0.1042, 0.5722, 0.8328], ["O", "4c", 0.1073, 0.6655, 0.0224], ["O", "4c", 0.1221, 0.2271, 0.7256], ["O", "4c", 0.1609, 0.4591, 0.5264], ["O", "4c", 0.2114, 0.8235, 0.42], ["N", "4c", 0.0228, 0.5803, 0.1699]], "relaxed_in": "r²SCAN+rVV10", "starting_structure": "a measured one from the Crystallography Open Database"}, "values": {"r²SCAN_gap_without_the_coupling_eV": 5.32, "r²SCAN_gap_with_the_coupling_eV": 5.32, "valence_top_at": "Γ", "conduction_bottom_at": "zone-boundary point k = (1, 0, 0)", "valence_spin_splitting_meV": 0, "valence_spin_splitting_coefficient_α_eV_Å": "under 0.05", "conduction_spin_splitting_meV": 0, "conduction_spin_splitting_coefficient_α_eV_Å": "under 0.05"}, "ground_state": {"method": "r²SCAN+rVV10", "program": "dft", "energy_above_hull_meV_per_atom": 209, "magnetic_order": "none"}, "notes_on_the_results": {"notes": ["Without the coupling, neither edge is a threefold level that lies clear of the other bands, so no split-off energy is given.", "Spins at the valence edge: the band's two branches lie within 1 meV of each other. Near Γ they have no splitting that is linear in k, or one with a coefficient under 0.05 eV Å.", "Spins at the conduction edge: the band's two branches lie within 1 meV of each other. Near the zone-boundary point k = (1, 0, 0) they have no splitting that is linear in k, or one with a coefficient under 0.05 eV Å.", "The remaining notes are on the crystal's structure and ground state.", "Its volume ends 5% smaller than in the measured structure from which it began. The calculation leaves out thermal and zero-point expansion."]}, "run_times": {"this_property": ["r²SCAN single point, 2 runs (74 atoms): 8 s (18 k-points) and 16 s (60 k-points) on 16 vCPUs (AMD EPYC).", "r²SCAN single point with band energies, 2 runs (74 atoms, 18 k-points): 15 s (bands at 10 k-points) and 32 s (bands at 52 k-points) on 16 vCPUs (AMD EPYC).", "r²SCAN+SOC single point with band energies (74 atoms, 18 k-points, with a search for the band edges over many further k-points): 4.0 min on 16 vCPUs (Intel Xeon).", "Together these used 83 vCPU-minutes."]}}